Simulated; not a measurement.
{"formula": "TaP2Se6", "space_group": "R3", "property": "one free layer's structure and bands, and the energy to peel it off the crystal", "method": {"name": "r²SCAN+rVV10", "program": "dft", "known_error": "In our tests its exfoliation energies lay within the wide scatter of measurements for three crystals and 35% under the one measurement for a fourth, and of gapless layers only graphene has been compared, whose work function it put 0.3 eV too low."}, "notes": ["The layer is polar, so its work functions are for its lower face and then its upper one, by the heights in its structure.", "The layer's values leave out spin–orbit coupling.", "The shortest contact between the crystal's layers is Se–Se.", "The layer was relaxed with about 14 Å of vacuum between its images, keeping its symmetry, and wasn't tested for distortions or unstable vibrations. Its cell is converged to about 0.3% by its stress, with any steps made between relaxations in fixed cells.", "The space group and the ground state are the bulk crystal's, as are the sizes of the errors in the later notes, though their warnings about the method hold for the layer too."], "caution": "The crystal's structure or ground state is in some doubt; see the notes after the results.", "structure": {"free_layer": {"layer_group_in_its_standard_setting": "p3", "cell": {"a": 6.335, "b": 6.335, "gamma": 120.0}, "columns": ["element", "x", "y", "height_Å"], "atoms": [["Ta", 0.3333, 0.6667, 0.163], ["P", 0.6667, 0.3333, -1.036], ["P", 0.6667, 0.3333, 1.163], ["Se", 0.0194, 0.6465, -1.641], ["Se", 0.3535, 0.3728, -1.641], ["Se", 0.6271, 0.9806, -1.641], ["Se", 0.0139, 0.3339, 1.641], ["Se", 0.32, 0.9861, 1.641], ["Se", 0.6661, 0.68, 1.641]], "relaxed_in": "r²SCAN+rVV10"}, "bulk_crystal": {"cell": {"a": 6.312, "c": 19.454}, "sites": [["Ta", "3a", 0, 0, 0], ["P", "3a", 0, 0, 0.2726], ["P", "3a", 0, 0, 0.3858], ["Se", "9b", 0.0142, 0.3352, 0.7443], ["Se", "9b", 0.0173, 0.6563, 0.5763]], "relaxed_in": "r²SCAN+rVV10", "starting_structure": "a calculated one from the Alexandria database"}}, "values": {"exfoliation_energy_meV_per_Å2": 18.1, "exfoliation_energy_meV_per_atom": 69, "layer_band_gap_eV": 0.0, "layer_states_at_fermi_level_per_eV_per_atom": 0.37, "layer_work_function_eV": [5.07, 4.84], "layer_step_in_vacuum_level_eV": 0.23, "layer_magnetic_order": "none", "layer_thickness_between_outermost_nuclei_Å": 3.28, "layer_strain_when_freed_percent": 0.4, "layer_spacing_in_the_crystal_Å": 6.48, "shortest_contact_between_layers_Å": 3.74}, "ground_state": {"method": "r²SCAN+rVV10", "program": "dft", "energy_above_hull_meV_per_atom": 54, "magnetic_order": "none"}, "notes_on_the_results": {"notes": ["The remaining notes are on the crystal's structure and ground state.", "Started from a learned potential's guess instead, DFT relaxes the crystal into another form, with space group P1 and 25.32 Å³ per atom, which is 6 meV per atom lower, and which the energy above the hull doesn't count."]}, "run_times": {"this_property": ["r²SCAN+rVV10 single point, 10 runs (9 atoms): from 11 s to 47 s (both of those: 810 k-points) on 16 vCPUs (AMD EPYC), summing to 5.4 min.", "r²SCAN+rVV10 single point, 2 runs (9 atoms, 81 k-points, cell with vacuum): 21 to 23 s each on 4 vCPUs (AMD EPYC).", "r²SCAN+rVV10 relaxation in a fixed cell, 3 runs (9 atoms, 81 k-points, cell with vacuum, 6 steps): 13 to 14 s each on 16 vCPUs (AMD EPYC), summing to 40 s.", "r²SCAN+rVV10 single point with band energies (9 atoms, 81 k-points, bands at 70 k-points, cell with vacuum): 17 s on 16 vCPUs (AMD EPYC).", "Together these used 1.7 vCPU-hours."]}}